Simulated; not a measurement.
{"formula": "SrIr2B2", "space_group": "Fddd", "property": "surface energy and work function", "of": {"face": "(0 1 0)", "termination": "B, with SrIr2 at 0.72 Å beneath it as cut"}, "method": {"name": "r²SCAN on a slab", "program": "dft", "known_error": "In our r²SCAN tests, work functions were 0.2 eV too low on average and up to 0.7 (37 faces of 16 crystals), and five elements' mean surface energies within 21% of measurement; compounds' are untested."}, "notes": ["The surface stress is rough: in our test on one face of a metal, it went from 0.8 to 1.9 N/m with the mesh and the thickness.", "The slab is bare and stoichiometric. A learned potential (PET-OMat) chose its cut and starting positions, from which r²SCAN relaxed it. A reconstruction may have been missed, and no other thickness was tried.", "The values leave out spin–orbit coupling."], "values": {"surface_energy_J_per_m2": 1.78, "work_function_eV": 3.98, "tensile_surface_stress_averaged_over_directions_N_per_m": 2.5, "outer_atoms_move_out_from_slab_middle_A": {"B": -0.27}}, "structure": {"origin_choice": 2, "cell": {"a": 6.064, "b": 9.42, "c": 10.707}, "sites": [["Sr", "8a", 0.125, 0.125, 0.125], ["Ir", "16g", 0.125, 0.125, 0.4941], ["B", "16f", 0.125, 0.4512, 0.125]], "relaxed_in": "r²SCAN", "starting_structure": "a measured one from the Crystallography Open Database", "slab": {"atoms": 30, "thickness_A": 14.1, "surface_cell": {"a": 6.06, "b": 6.15, "gamma": 119.5}}}, "ground_state": {"method": "r²SCAN", "program": "dft", "energy_above_hull_meV_per_atom": 0, "magnetic_order": "none"}, "notes_on_the_results": {"notes": ["The cut breaks 18.5 Sr–B (3.07 to 3.45 Å), 12.3 Ir–B (2.16 Å), 12.3 Sr–Ir (3.08 Å), 6.2 Ir–Ir (2.80 Å) and 6.2 Sr–Sr (3.87 Å) bonds per nm², for the two new faces together."]}, "run_times": {"this_property": ["The learned potential PET-OMat, first guess at the structure, which DFT may not use (10 atoms): 9 s on 4 vCPUs (AMD EPYC).", "The learned potential PET-OMat, screening and relaxations of candidate slabs, 3 runs (at most 112 atoms): from 39 s (1 face) to 3.3 min (13 faces) on 16 vCPUs (AMD EPYC), summing to 5.0 min.", "r²SCAN relaxation in a fixed cell, 3 runs (30 atoms, cell with vacuum, 5 steps): from 37 s (36 k-points) to 45 s (49 k-points) on 16 vCPUs (AMD EPYC), summing to 2.0 min.", "r²SCAN single point, 6 runs: from 23 s (10 atoms, 1,134 k-points) to 60 s (30 atoms, 81 k-points, cell with vacuum) on 16 vCPUs (AMD EPYC), summing to 4.2 min.", "Together these used 3.0 vCPU-hours.", "These runs were for 3 cuts of its faces together."]}}